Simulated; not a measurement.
{"material": "Zn(0001) on Zr-ended SrZrO₃(101) (orthorhombic perovskite structure)", "family": "metal films on oxides and halides", "design": {"metal": "Zn(0001)", "substrate": "SrZrO3(101):Zr"}, "interface": "Zn(0001) on Zr-ended SrZrO₃(101) (orthorhombic perovskite structure)", "metal_structure": "hcp", "model": "A clean film on a clean face, at 0 K. It is strained to a common cell with at least six of its atoms to a layer, and never to a smaller one or a multiple of that, even where the two lattices match, so it usually meets the face at many different sites. The work of adhesion is the work to part them, or twice the metal's surface energy if that is less. The contact angle follows from it by the Young–Dupré equation.", "method": "r²SCAN+rVV10 with PAW at 450 eV, in the DFT code. The learned potential PET-MAD searched for the face's reconstruction and the film's placing, and DFT relaxed the lowest that it found, with the ceramic's lower half held and the film's outer layers rigid. There is no dipole correction. Each material's crystal and surface energy, and an insulator's band edges, were calculated once beforehand, and aren't among this design's timed runs.", "check_against_measurements": {"summary": "The work of adhesion was compared with published wetting, mostly read at second hand (Harding 1970, Ogino 1973, Li 1992, Gladkikh 2015, and others). Nearly all is of liquid drops, whose works were divided by 0.78, the median ratio of the liquids' measured tensions to the calculated surface energies. On 46 pairs, changes were 0.73 J/m² off, against 0.84 for predicting none, but changes of substrate alone were no better than predicting none, and Fe, Co and Ni on silica came out about 1 J/m² too low. So the least change is supported only for a change of metal. A single contact angle, fitted to all pairs, does better, at 0.60. Pairs that reacted in the laboratory were left out, though some are allowed here, such as Ti on MgO. The angle was not scored, and the height and the barrier are unchecked. Three pairs that were found later, on Y₂O₃ and BaTiO₃, were missed by 0.4 to 0.6 J/m², and leave those figures nearly as they are. Only 16 of the listed crystals were compared, so the rest are unchecked, as are films of Sb, Bi and compounds.", "properties": {"work of adhesion": {"bar": "missed, with an error in a change of 0.73 J/m² where at most 0.45 was allowed, and 73% of signs right where 80% were needed", "least_change_taken_as_resolved": "0.8 J/m²"}}, "failed": {"a work of adhesion's change between two substrates": "an error in a change of 0.68 J/m², against a bar of 0.45 and 0.60 for predicting no change"}}, "warnings": ["This face's ending names its highest atoms, or an ionic crystal's highest cation, which needn't make up its whole outer plane."], "work_of_adhesion_J_per_m2": 0.81, "work_to_part_J_per_m2": 0.81, "work_to_part_before_sides_relax_J_per_m2": 1.13, "work_to_part_by_PET_MAD_J_per_m2": 0.55, "given_back_as_sides_relax_J_per_m2": {"film": 0.16, "ceramic": 0.16}, "contact_angle_degrees": 66, "metal_surface_energy_J_per_m2": 0.58, "ceramic_surface_energy_mean_of_both_faces_J_per_m2": 1.44, "first_layer_above_highest_ceramic_atom_angstrom": 2.55, "first_layer_to_nearest_ceramic_atom": {"Zn–Sr": {"least_angstrom": 4.37, "mean_angstrom": 5.13, "film_atoms": 23, "film_atoms_near_the_least": 4, "near_means_within_angstrom": 0.35}, "Zn–O": {"least_angstrom": 2.04, "mean_angstrom": 3.17, "film_atoms": 23, "film_atoms_near_the_least": 5, "near_means_within_angstrom": 0.35}, "Zn–Zr": {"least_angstrom": 3.05, "mean_angstrom": 3.43, "film_atoms": 23, "film_atoms_near_the_least": 12, "near_means_within_angstrom": 0.35}}, "in_the_top_angstrom_of_a_cell_of_the_bare_face": "8 O and 4 Zr", "area_angstrom2": 134.3, "film_principal_strains": [0.0372, -0.051], "angle_as_laid_between_film_shortest_in_plane_bond_and_face_shortest_repeat_degrees": 8.1, "k_mesh": [2, 2, 1], "electron_barrier_with_HSE06_edges_eV": 1.97, "ceramic_HSE06_gap_on_its_mesh_eV": 5.34, "barrier_range_over_the_middle_atoms_eV": 0.56, "barrier_definition": "The bulk's HSE06 conduction edge, lined up on the electrostatic potential at the slab's middle atoms, less the slab's r²SCAN+rVV10 Fermi level. The range is the span of those atoms' line-ups. That span is between single sites of a thin, relaxed slab, and isn't the mean's error. In 173 test designs the innermost atoms alone moved the mean by at most about 0.25 eV.", "bulk_HSE06_and_r2SCAN_edges_seconds_on_16_CPUs": 61, "crystals": ["SrZrO₃ is indexed in Pnma, with a = 5.824 Å, b = 8.187 Å, c = 5.776 Å, as DFT relaxed it. It started from the Crystallography Open Database's entry 1528398, which PET-MAD relaxed first."], "structure_relaxed_by_PET_MAD": {"cell_angstrom": [[-8.203, 8.187, 0.0], [-8.203, -8.187, 0.0], [0.0, 0.0, 27.308]], "elements": ["Sr", "Sr", "Sr", "Sr", "O", "O", "O", "O", "O", "O", "O", "O", "Sr", "Sr", "Sr", "Sr", "O", "O", "O", "O", "O", "O", "O", "O", "Zr", "Zr", "Zr", "Zr", "Zr", "Zr", "Zr", "Zr", "O", "O", "O", "O", "O", "O", "O", "O", "Sr", "Sr", "Sr", "Sr", "O", "O", "O", "O", "O", "O", "O", "O", "Sr", "Sr", "Sr", "Sr", "O", "O", "O", "O", "O", "O", "O", "O", "Zr", "Zr", "Zr", "Zr", "Zr", "Zr", "Zr", "Zr", "O", "O", "O", "O", "O", "O", "O", "O", "Zn", "Zn", "Zn", "Zn", "Zn", "Zn", "Zn", "Zn", "Zn", "Zn", "Zn", "Zn", "Zn", "Zn", "Zn", "Zn", "Zn", "Zn", "Zn", "Zn", "Zn", "Zn", "Zn", "Zn", "Zn", "Zn", "Zn", "Zn", "Zn", "Zn", "Zn", "Zn", "Zn", "Zn", "Zn", "Zn", "Zn", "Zn", "Zn", "Zn", "Zn", "Zn", "Zn", "Zn", "Zn", "Zn", "Zn", "Zn", "Zn", "Zn", "Zn", "Zn", "Zn", "Zn", "Zn", "Zn", "Zn", "Zn", "Zn", "Zn", "Zn", "Zn", "Zn", "Zn", "Zn", "Zn", "Zn", "Zn", "Zn", "Zn", "Zn", "Zn", "Zn", "Zn", "Zn", "Zn", "Zn", "Zn", "Zn", "Zn", "Zn", "Zn", "Zn", "Zn", "Zn", "Zn", "Zn", "Zn", "Zn", "Zn", "Zn", "Zn"], "positions_angstrom": [[-10.205, -2.046, 5.512], [-10.205, 6.142, 5.512], [-6.499, 6.141, 5.531], [-6.499, -2.046, 5.531], [-3.818, 3.743, 5.502], [-12.02, 3.743, 5.502], [-3.817, 0.35, 5.502], [-12.02, 0.35, 5.502], [-8.404, -3.688, 5.5], [-8.404, 4.5, 5.5], [-8.404, -0.404, 5.501], [-8.404, 7.784, 5.501], [-5.771, 2.047, 5.718], [-13.973, 2.047, 5.718], [-10.179, -6.14, 5.717], [-10.179, 2.047, 5.717], [-7.9, 2.047, 7.051], [-7.9, -6.14, 7.051], [-6.089, 4.44, 7.231], [-6.089, -3.747, 7.231], [-14.292, -0.345, 7.231], [-6.089, -0.345, 7.231], [-11.822, -2.046, 7.321], [-3.619, -2.046, 7.321], [-8.147, 0.014, 7.489], [-16.35, 0.014, 7.489], [-8.147, 4.08, 7.488], [-8.147, -4.107, 7.488], [-4.026, -0.005, 7.489], [-12.229, -0.005, 7.489], [-12.229, -4.088, 7.489], [-12.229, 4.1, 7.489], [-4.418, 2.047, 7.766], [-12.62, 2.047, 7.766], [-10.184, -4.418, 7.832], [-10.184, 3.769, 7.832], [-1.981, 0.325, 7.832], [-10.184, 0.325, 7.832], [-8.363, -2.047, 7.92], [-8.363, 6.141, 7.92], [-6.162, 6.125, 9.561], [-6.202, -2.057, 9.521], [-10.281, -2.049, 9.632], [-2.046, -2.081, 9.576], [-7.836, 3.791, 9.567], [-7.809, -4.408, 9.604], [-7.776, 0.27, 9.598], [-16.0, 0.337, 9.598], [-12.497, -3.811, 9.591], [-4.314, -3.802, 9.632], [-12.544, -0.234, 9.63], [-4.347, -0.321, 9.613], [-10.07, -6.115, 9.737], [-10.12, 2.05, 9.765], [-6.007, 2.068, 9.801], [-14.185, 2.053, 9.843], [-3.884, 2.051, 11.217], [-12.157, 2.046, 11.341], [-10.148, -4.049, 11.232], [-10.186, 4.205, 11.239], [-10.162, -0.076, 11.236], [-1.973, -0.088, 11.202], [-8.098, 6.121, 11.155], [-8.027, -2.027, 11.241], [-3.991, 0.023, 11.543], [-12.199, -0.058, 11.611], [-8.129, 0.037, 11.58], [-16.361, -0.069, 11.538], [-8.105, 4.076, 11.559], [-8.147, -4.043, 11.572], [-12.238, -4.07, 11.575], [-12.184, 4.107, 11.599], [-8.158, -6.164, 11.838], [-8.355, 2.059, 11.661], [-6.071, 3.97, 11.714], [-6.07, -4.191, 11.833], [-6.054, 0.316, 11.864], [-14.29, -0.088, 11.89], [-12.142, -2.066, 11.738], [-4.161, -2.014, 11.93], [-7.103, -1.567, 14.612], [-9.676, -1.242, 14.465], [-11.072, -3.391, 14.614], [-12.56, -5.522, 14.611], [-14.068, -7.551, 13.872], [-10.775, 1.328, 14.532], [-12.186, -0.791, 14.804], [-13.588, -2.959, 14.6], [-15.065, -5.116, 14.569], [-8.247, 0.887, 14.764], [-13.374, 1.681, 14.672], [-14.556, -0.529, 13.903], [-16.085, -2.584, 14.547], [-17.567, -4.719, 14.58], [-14.313, 4.072, 13.903], [-15.867, 1.988, 13.854], [-17.059, -0.112, 14.725], [-18.601, -2.229, 14.764], [-11.91, 3.839, 14.781], [-8.524, -3.761, 14.751], [-18.247, 2.286, 14.764], [-19.782, 0.185, 14.727], [-21.044, -1.946, 13.927], [-7.169, -0.109, 17.096], [-9.682, 0.266, 17.009], [-11.092, -1.881, 17.017], [-12.528, -4.029, 17.113], [-13.963, -6.178, 16.948], [-10.74, 2.761, 17.03], [-12.186, 0.643, 17.113], [-13.6, -1.492, 17.061], [-15.009, -3.616, 16.972], [-16.439, -5.767, 17.027], [-13.254, 3.134, 17.007], [-14.687, 0.975, 16.866], [-16.085, -1.149, 17.069], [-17.503, -3.298, 17.082], [-14.29, 5.551, 16.842], [-15.72, 3.444, 17.143], [-17.14, 1.33, 17.094], [-18.603, -0.77, 17.047], [-20.026, -2.914, 17.079], [-8.578, -2.22, 17.002], [-10.014, -4.349, 17.021], [-11.479, -6.495, 17.021], [-21.115, -0.474, 17.062], [-7.256, -1.643, 19.437], [-9.753, -1.287, 19.437], [-11.179, -3.422, 19.437], [-12.606, -5.558, 19.437], [-14.033, -7.694, 19.437], [-10.823, 1.205, 19.437], [-12.249, -0.931, 19.437], [-13.676, -3.066, 19.437], [-15.102, -5.202, 19.437], [-8.326, 0.849, 19.437], [-13.319, 1.561, 19.437], [-14.746, -0.575, 19.437], [-16.172, -2.71, 19.437], [-17.599, -4.846, 19.437], [-14.389, 4.053, 19.437], [-15.816, 1.917, 19.437], [-17.242, -0.219, 19.437], [-18.669, -2.354, 19.437], [-11.893, 3.697, 19.437], [-8.683, -3.778, 19.437], [-18.312, 2.273, 19.437], [-19.739, 0.137, 19.437], [-21.165, -1.998, 19.437], [-7.137, -0.1, 21.808], [-9.634, 0.256, 21.808], [-11.06, -1.88, 21.808], [-12.487, -4.016, 21.808], [-13.914, -6.152, 21.808], [-10.704, 2.748, 21.808], [-12.13, 0.612, 21.808], [-13.557, -1.524, 21.808], [-14.984, -3.66, 21.808], [-16.41, -5.796, 21.808], [-13.2, 3.104, 21.808], [-14.627, 0.968, 21.808], [-16.054, -1.168, 21.808], [-17.48, -3.304, 21.808], [-14.27, 5.596, 21.808], [-15.697, 3.46, 21.808], [-17.124, 1.324, 21.808], [-18.55, -0.812, 21.808], [-19.977, -2.948, 21.808], [-8.564, -2.236, 21.808], [-9.991, -4.372, 21.808], [-11.417, -6.508, 21.808], [-21.046, -0.456, 21.808]]}, "structure_relaxed_by_DFT": {"cell_angstrom": [[-8.203, 8.187, 0.0], [-8.203, -8.187, 0.0], [0.0, 0.0, 27.308]], "elements": ["Sr", "Sr", "Sr", "Sr", "O", "O", "O", "O", "O", "O", "O", "O", "Sr", "Sr", "Sr", "Sr", "O", "O", "O", "O", "O", "O", "O", "O", "Zr", "Zr", "Zr", "Zr", "Zr", "Zr", "Zr", "Zr", "O", "O", "O", "O", "O", "O", "O", "O", "Sr", "Sr", "Sr", "Sr", "O", "O", "O", "O", "O", "O", "O", "O", "Sr", "Sr", "Sr", "Sr", "O", "O", "O", "O", "O", "O", "O", "O", "Zr", "Zr", "Zr", "Zr", "Zr", "Zr", "Zr", "Zr", "O", "O", "O", "O", "O", "O", "O", "O", "Zn", "Zn", "Zn", "Zn", "Zn", "Zn", "Zn", "Zn", "Zn", "Zn", "Zn", "Zn", "Zn", "Zn", "Zn", "Zn", "Zn", "Zn", "Zn", "Zn", "Zn", "Zn", "Zn", "Zn", "Zn", "Zn", "Zn", "Zn", "Zn", "Zn", "Zn", "Zn", "Zn", "Zn", "Zn", "Zn", "Zn", "Zn", "Zn", "Zn", "Zn", "Zn", "Zn", "Zn", "Zn", "Zn", "Zn", "Zn", "Zn", "Zn", "Zn", "Zn", "Zn", "Zn", "Zn", "Zn", "Zn", "Zn", "Zn", "Zn", "Zn", "Zn", "Zn", "Zn", "Zn", "Zn", "Zn", "Zn", "Zn", "Zn", "Zn", "Zn", "Zn", "Zn", "Zn", "Zn", "Zn", "Zn", "Zn", "Zn", "Zn", "Zn", "Zn", "Zn", "Zn", "Zn", "Zn", "Zn", "Zn", "Zn", "Zn", "Zn"], "positions_angstrom": [[-10.205, -2.046, 5.512], [-10.205, 6.142, 5.512], [-6.499, 6.141, 5.531], [-6.499, -2.046, 5.531], [-3.818, 3.743, 5.502], [-12.02, 3.743, 5.502], [-3.817, 0.35, 5.502], [-12.02, 0.35, 5.502], [-8.404, -3.688, 5.5], [-8.404, 4.5, 5.5], [-8.404, -0.404, 5.501], [-8.404, 7.784, 5.501], [-5.771, 2.047, 5.718], [-13.973, 2.047, 5.718], [-10.179, -6.14, 5.717], [-10.179, 2.047, 5.717], [-7.9, 2.047, 7.051], [-7.9, -6.14, 7.051], [-6.089, 4.44, 7.231], [-6.089, -3.747, 7.231], [-14.292, -0.345, 7.231], [-6.089, -0.345, 7.231], [-11.822, -2.046, 7.321], [-3.619, -2.046, 7.321], [-8.147, 0.014, 7.489], [-16.35, 0.014, 7.489], [-8.147, 4.08, 7.488], [-8.147, -4.107, 7.488], [-4.026, -0.005, 7.489], [-12.229, -0.005, 7.489], [-12.229, -4.088, 7.489], [-12.229, 4.1, 7.489], [-4.418, 2.047, 7.766], [-12.62, 2.047, 7.766], [-10.184, -4.418, 7.832], [-10.184, 3.769, 7.832], [-1.981, 0.325, 7.832], [-10.184, 0.325, 7.832], [-8.363, -2.047, 7.92], [-8.363, 6.141, 7.92], [-6.169, 6.106, 9.549], [-6.217, -2.057, 9.497], [-10.292, -2.059, 9.631], [-2.052, -2.09, 9.57], [-7.842, 3.783, 9.564], [-7.795, -4.419, 9.602], [-7.754, 0.267, 9.593], [-15.989, 0.353, 9.588], [-12.49, -3.816, 9.588], [-4.332, -3.798, 9.631], [-12.568, -0.236, 9.623], [-4.362, -0.335, 9.61], [-10.09, -6.118, 9.732], [-10.113, 2.056, 9.766], [-6.004, 2.076, 9.809], [-14.174, 2.056, 9.82], [-3.904, 2.045, 11.241], [-12.176, 2.041, 11.341], [-10.146, -4.077, 11.224], [-10.192, 4.19, 11.237], [-10.165, -0.057, 11.218], [-1.976, -0.078, 11.185], [-8.123, 6.12, 11.14], [-8.043, -2.035, 11.239], [-3.996, 0.008, 11.532], [-12.203, -0.06, 11.59], [-8.133, 0.029, 11.553], [-16.359, -0.066, 11.506], [-8.107, 4.077, 11.553], [-8.148, -4.052, 11.553], [-12.235, -4.067, 11.575], [-12.19, 4.103, 11.589], [-8.14, -6.172, 11.877], [-8.331, 2.057, 11.664], [-6.07, 4.012, 11.702], [-6.073, -4.179, 11.89], [-6.057, 0.27, 11.916], [-14.296, -0.133, 11.928], [-12.096, -2.065, 11.736], [-4.134, -2.024, 11.98], [-7.086, -1.597, 14.705], [-9.672, -1.254, 14.626], [-11.095, -3.39, 14.671], [-12.565, -5.544, 14.656], [-14.065, -7.586, 13.917], [-10.801, 1.269, 14.633], [-12.203, -0.866, 14.799], [-13.617, -2.997, 14.674], [-15.052, -5.168, 14.662], [-8.257, 0.881, 14.784], [-13.398, 1.649, 14.715], [-14.573, -0.57, 13.923], [-16.1, -2.636, 14.649], [-17.576, -4.791, 14.637], [-14.322, 4.068, 13.948], [-15.847, 1.964, 13.878], [-17.079, -0.141, 14.73], [-18.61, -2.279, 14.726], [-11.911, 3.791, 14.794], [-8.542, -3.756, 14.756], [-18.243, 2.304, 14.723], [-19.756, 0.176, 14.734], [-21.053, -1.952, 13.962], [-7.142, -0.1, 17.061], [-9.658, 0.257, 17.039], [-11.074, -1.883, 17.041], [-12.503, -4.018, 17.062], [-13.936, -6.159, 17.062], [-10.727, 2.76, 17.054], [-12.168, 0.642, 17.04], [-13.583, -1.496, 17.065], [-14.99, -3.632, 17.017], [-16.42, -5.779, 17.034], [-13.241, 3.12, 17.048], [-14.664, 0.968, 16.992], [-16.07, -1.153, 17.059], [-17.492, -3.298, 17.049], [-14.272, 5.568, 16.992], [-15.706, 3.451, 17.077], [-17.127, 1.333, 17.051], [-18.586, -0.786, 17.021], [-20.012, -2.921, 17.041], [-8.553, -2.232, 17.033], [-9.996, -4.373, 17.028], [-11.459, -6.512, 17.012], [-21.092, -0.477, 17.046], [-7.254, -1.616, 19.322], [-9.751, -1.26, 19.322], [-11.178, -3.396, 19.322], [-12.604, -5.532, 19.322], [-14.031, -7.668, 19.322], [-10.821, 1.232, 19.322], [-12.247, -0.904, 19.322], [-13.674, -3.04, 19.322], [-15.101, -5.176, 19.322], [-8.324, 0.876, 19.322], [-13.317, 1.588, 19.322], [-14.744, -0.548, 19.322], [-16.17, -2.684, 19.322], [-17.597, -4.82, 19.322], [-14.387, 4.079, 19.322], [-15.814, 1.944, 19.322], [-17.24, -0.192, 19.322], [-18.667, -2.328, 19.322], [-11.891, 3.724, 19.322], [-8.681, -3.752, 19.322], [-18.31, 2.3, 19.322], [-19.737, 0.164, 19.322], [-21.164, -1.972, 19.322], [-7.136, -0.074, 21.692], [-9.632, 0.282, 21.692], [-11.059, -1.854, 21.692], [-12.485, -3.989, 21.692], [-13.912, -6.125, 21.692], [-10.702, 2.774, 21.692], [-12.129, 0.638, 21.692], [-13.555, -1.498, 21.692], [-14.982, -3.633, 21.692], [-16.408, -5.769, 21.692], [-13.198, 3.13, 21.692], [-14.625, 0.994, 21.692], [-16.052, -1.142, 21.692], [-17.478, -3.277, 21.692], [-14.268, 5.622, 21.692], [-15.695, 3.486, 21.692], [-17.122, 1.35, 21.692], [-18.548, -0.786, 21.692], [-19.975, -2.922, 21.692], [-8.562, -2.21, 21.692], [-9.989, -4.345, 21.692], [-11.415, -6.481, 21.692], [-21.045, -0.43, 21.692]]}, "run_times": ["search of a film's placings with PET-MAD (172 atoms): 178 s on 16 vCPUs (AMD EPYC).", "r²SCAN+rVV10 relaxation of a slab, 5 runs (80 to 172 atoms): 85 to 522 s each on 16 vCPUs (AMD EPYC, Intel Xeon).", "r²SCAN+rVV10 levels of a slab (172 atoms): 110 s on 16 vCPUs (AMD EPYC)."]}